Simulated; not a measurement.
{"fragment": "Br", "formula": "Br", "face": "C54-TiSi₂(131)", "about": "Part of a network of reactions for the thermal atomic layer deposition of TiSi2 on itself. The slab was cut from the crystal at rev-vdW-DF2's lattice (a = 4.805, b = 8.267, c = 8.541 Å), and is 7.5 Å thick, with its lowest 50% of atoms held and Si and Ti outermost. In rev-vdW-DF2 its surface energy is 10% above that of the lowest face that was tried, (111), at chemical potentials midway between those of the film's equilibria with its two neighbouring solids. In rev-vdW-DF2's tests of this slab with Cl, CO and an adatom, a finer k-mesh than the energies' moved an energy of adsorption by up to 0.01 eV (0.8%), a wider cell (where the site was the same) by 0.008 eV (0.5%), and more held layers by 0.01 eV (0.7%), where the percentages are of those energies' mean size. By rev-vdW-DF2's static energies this ending would take up more Si even at the film's Si-poor limit, so a lone fragment here binds to a face that would probably be partly covered. The film is taken to be this form of the crystal, though it may grow in another, or be amorphous.", "method": "Plane-wave PAW DFT. rev-vdW-DF2 made the structures and vibrations, from starts that learned potentials proposed, and r²SCAN+rVV10, optB88-vdW and RPBE are single points on those structures. optB88-vdW is close kin to rev-vdW-DF2, so their agreement shows little, and RPBE has no dispersion, so it binds large fragments too weakly. A star marks what is adsorbed. Each fragment is alone in its cell on a clean face, where a film that grows is crowded and rough. Energies are electronic, with no zero-point energy unless they say so. The slab is Ti24Si48, with its lowest 36 atoms held, in a cell of 1.11 nm² by 22.5 Å, with a dipole correction. Its k-mesh is 2×2 shifted for structures and 3×3 shifted for energies, which are extrapolated from a Gaussian smearing of 0.2 eV. Each energy had a search for lower electronic states. rev-vdW-DF2's also tested for a magnet, and the other methods have spin only where it found one. Free molecules and solids were relaxed in rev-vdW-DF2 too, in cells and meshes of their own, and each method has one cutoff for them and the slab. Atoms count as bonded within 1.22 times the sum of their covalent radii plus 0.1 Å, and hollows of different stacking aren't told apart. Wavenumbers are with the slab held still, so by the reduced mass the stretch of a bond to one of its atoms is too low, by up to about half where that atom is much the lighter.", "search": "The learned potential PET-MAD relaxed 32 starts, which were made by docking it at random sites. Another learned potential relaxed 48 more starts. DFT relaxed 2 of the proposed structures.", "known_errors": ["Against 9 binding energies of H, O and small molecules on Ru, Rh and Ir, derived from measurements, the mean absolute error was 0.33 eV (29% of the mean size) in rev-vdW-DF2, 0.49 (43%) in r²SCAN+rVV10, 0.33 (29%) in optB88-vdW and 0.29 (25%) in RPBE. In rev-vdW-DF2, all of them were too strong. RPBE's error is mostly that of NH₃ and two alkanes, which it binds too weakly or not at all. In rev-vdW-DF2, 7 differences between them of over 0.2 eV (0.61 on average) were 25% off, and 100% had the right sign. So rev-vdW-DF2 missed our pass mark (0.2 eV and 25%, with differences under 50% off and 85% right in sign). Trends between faces are barely tested. No measured case had a halogen, a precursor or a large ligand, or was on Mo or a compound.", "A random 75 early fragments were searched again, about three times as hard and from another seed. In rev-vdW-DF2 that found a state over 0.1 eV lower (3% of a mean formation energy) in 6 of them, by at most 0.8 eV. The larger ones among them had had about 50 to 65 starts on PET-MAD, where later ones have 112."], "adsorption_energy_eV": {"reaction": "Br(g) → Br*", "unpaired_electrons_in_the_gas": 1, "rev-vdW-DF2": -3.78, "r²SCAN+rVV10": -3.86, "optB88-vdW": -3.81, "RPBE": -3.31, "range": "0.55 eV, 15% of their mean size (0.08 eV without RPBE)", "signs": "agree"}, "formation_energy_eV": {"reaction": "HBr(g) → Br* + 0.5 H2(g)", "rev-vdW-DF2": -2.09, "r²SCAN+rVV10": -2.17, "optB88-vdW": -2.19, "RPBE": -1.72, "range": "0.47 eV, 23% of their mean size (0.10 eV without RPBE)", "signs": "agree"}, "desorption": {"about": "Whole, by detailed balance with an ideal gas, assuming that every collision sticks with no barrier, on 15 sites a nm². It may react sooner. The adsorbate's atoms vibrate harmonically on a rigid slab, with imaginary modes and those under 50 cm⁻¹ raised to that, which understates the entropy of what is loosely bound.", "°C": [200, 300, 400], "rev-vdW-DF2_zero_point_change_on_adsorbing_eV": 0.02, "free_energy_of_adsorption_at_10_Pa_eV": {"rev-vdW-DF2": [-2.8, -2.6, -2.4], "r²SCAN+rVV10": [-2.88, -2.68, -2.48], "optB88-vdW": [-2.84, -2.64, -2.44], "RPBE": [-2.34, -2.14, -1.94]}, "log10_rate_constant_per_s": {"rev-vdW-DF2": [-25.9, -19.0, -14.1], "r²SCAN+rVV10": [-26.7, -19.6, -14.7], "optB88-vdW": [-26.3, -19.3, -14.4], "RPBE": [-21.0, -14.9, -10.6], "range": [5.7, 4.7, 4.1], "range_without_RPBE": [0.8, 0.6, 0.6]}}, "in_rev-vdW-DF2": {"bonded": "Br to 1 Ti", "bonds_to_the_slab_Å": {"Br1–Ti(s)": [2.39]}, "bader_charge_e": -0.55, "work_function_eV": {"clean": 4.38, "with_it": 4.9}, "d_band_centre_of_the_bonded_atoms_when_clean_eV": 0.95, "largest_move_of_a_slab_atom_Å": 0.16, "wavenumbers_cm-1": "32 42 186", "poses_and_their_eV_above_it_on_the_structures_mesh": [["Br to 1 Ti", 0.0], ["Br to 2 Ti", 0.12]], "structure_Å": "Br1 0.00 0.00 2.48; Ti(s) 0.00 -0.09 0.09"}, "run_times": ["a search for a fragment's poses with the learned potential PET-MAD (73 atoms): 58 s on 16 vCPUs (AMD EPYC).", "relaxations with a learned potential, and not DFT (73 atoms): 6 s on one shared H100.", "rev-vdW-DF2 relaxation of a slab, 3 runs (72 to 73 atoms): 31 to 64 s each on 16 vCPUs (AMD EPYC, Intel Xeon).", "rev-vdW-DF2 single point on a slab, with a search for lower electronic states, 3 runs (72 to 73 atoms): 17 to 1,004 s each on 16 vCPUs (AMD EPYC, Intel Xeon).", "r²SCAN+rVV10 single point on a slab, with a search for lower electronic states, 2 runs (72 to 73 atoms): 77 to 97 s each on 16 vCPUs (AMD EPYC).", "optB88-vdW single point on a slab, with a search for lower electronic states, 2 runs (72 to 73 atoms): 41 to 50 s each on 16 vCPUs (AMD EPYC, Intel Xeon).", "RPBE single point on a slab, with a search for lower electronic states, 2 runs (72 to 73 atoms): 38 to 41 s each on 16 vCPUs (AMD EPYC, Intel Xeon).", "rev-vdW-DF2 force constants of an adsorbate by finite differences in the DFT code (73 atoms): 271 s on 16 vCPUs (Intel Xeon)."]}